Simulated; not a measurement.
{"formula": "Ho2FeC4", "space_group": "Ibam", "property": "surface energy and work function", "of": {"face": "(1 1 0)", "termination": "Ho, with C at 0.12 Å beneath it as cut"}, "method": {"name": "r²SCAN on a slab", "program": "our DFT code", "known_error": "In our r²SCAN tests on four faces of Fe and Ni, work functions were 0.25 to 1.0 eV too low, and Fe's mean surface energy matched measurement; other magnets' are untested."}, "notes": ["The slab was started in the crystal's magnetic order, and no other was tried at the face.", "The surface stress is rough: in our test on one face of a metal, it went from 0.8 to 1.9 N/m with the mesh and the thickness.", "The moments are sizes, for each element's outermost atoms, however deep those lie. Each is within a sphere whose radius is about 0.4 of its atom's shortest bond, so a change in that bond at the face changes the value by that alone.", "The cut parts a slightly buckled plane of atoms, and a face that ends in the whole plane can have very different values.", "The cut breaks 26.6 Ho–C (2.37 to 2.65 Å) and 26.6 Ho–Ho (3.41 to 3.61 Å) bonds per nm², for the two new faces together.", "The slab is bare and stoichiometric. A learned potential (PET-OMat) chose its cut and starting positions, from which r²SCAN relaxed it. A reconstruction may have been missed, and no other thickness was tried.", "The remaining notes are on the crystal's structure and ground state.", "Ho is calculated as trivalent, with its 4f electrons held in the core, so their moment and levels are left out. Its PAW file is pslibrary's, regenerated with an added f projector that was set by agreement with VASP."], "caution": "Some of these results are doubtful; see the notes after them.", "values": {"surface_energy_J_per_m2": 2.23, "work_function_eV": null, "tensile_surface_stress_averaged_over_directions_N_per_m": 2.0, "outer_atoms_move_out_from_slab_middle_A": {"Ho": -0.24}, "moment_within_spheres_of_topmost_atoms_μB": {"Fe": 0.42}, "their_moment_within_spheres_in_the_crystal_μB": {"Fe": 0.53}}, "structure": {"cell": {"a": 7.434, "b": 9.533, "c": 4.981}, "sites": [["Ho", "8j", 0.157, 0.3557, 0], ["Fe", "4a", 0, 0, 0.25], ["C", "8j", 0.1619, 0.6289, 0], ["C", "8j", 0.166, 0.0779, 0]], "relaxed_in": "r²SCAN", "starting_structure": "a calculated one from the Materials Project", "slab": {"atoms": 28, "thickness_A": 11.7, "surface_cell": {"a": 4.98, "b": 6.54, "gamma": 112.4}}}, "ground_state": {"method": "r²SCAN", "program": "our DFT code", "energy_above_hull_meV_per_atom": 0, "magnetic_order_without_4f_moments": "antiferromagnetic"}, "notes_on_the_results": {"notes": ["The crystal has next to no gap, but the slab has one of 0.51 eV, and its Fermi level is taken at the middle of that. So its levels are unreliable, and aren't given as values.", "The remaining notes are on the crystal's structure and ground state.", "DFT often gives a metal weak moments, outside its 4f shells, that the real one lacks, so this one's may not be real."]}, "run_times": {"this_property": ["The learned potential PET-OMat, first guess at the structure, which DFT may not use (28 atoms): 9 s on 4 vCPUs (AMD EPYC).", "The learned potential PET-OMat, screening and relaxations of candidate slabs, 4 runs: from 2.2 min (at most 96 atoms, 1 face) to 6.7 min (at most 96 atoms, 8 faces) on 16 vCPUs (AMD EPYC), summing to 17 min.", "Our DFT code, r²SCAN relaxation in a fixed cell, 4 runs (spin-polarised, cell with vacuum): from 1.7 min (84 atoms, 24 k-points, 6 steps) to 9.4 min (84 atoms, 18 k-points, 9 steps) on 16 vCPUs, summing to 15 min.", "Our DFT code, r²SCAN single point, 6 runs (spin-polarised): from 94 s (28 atoms, 726 k-points) to 9.3 min (84 atoms, 45 k-points, cell with vacuum) on 16 vCPUs, summing to 22 min.", "Our DFT code, r²SCAN single point with band energies (28 atoms, 121 k-points, bands at 26 k-points, spin-polarised, cell with vacuum): 2.2 min on 16 vCPUs (AMD EPYC).", "Together these used 15 vCPU-hours.", "These runs were for 3 cuts of its faces together."]}}